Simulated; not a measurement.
{"formula": "La2CuRhO6", "space_group": "R-3", "property": "relaxed structure and formation energy", "method": {"name": "r²SCAN", "program": "dft", "known_error": "On oxides and halides in our tests, it missed measured formation enthalpies by 0.07 eV per atom and volumes by 1% on average. Its competing phases and elements may have used any of our builds. Put on one zero, their energies agreed within 0.13 meV per atom in nine of ten, but about one magnetic run in fifty ended in another state."}, "notes": ["A learned potential took the relaxation's first steps, and DFT finished it. No distortion of lower symmetry was looked for, except any that an order of spins or orbitals brings, so the crystal may be unstable against one.", "The hull is built from a list of measured and predicted phases of these elements, in the same method. Most of those were relaxed by a learned potential and then loosely by DFT, which in a few left the potential's cell as it was.", "In our tests the cohesive energies of 22 transition metals missed by 0.4 eV per atom on average, and a compound carries its elements' errors in proportion.", "Through its 9 O, La shares faces with 1 Cu and 1 Rh, edges with 6 La, 3 Cu and 3 Rh, and corners with 6 La. Through its 6 O, Cu shares faces with 2 La, edges with 6 La, and corners with 6 Rh. Through its 6 O, Rh shares faces with 2 La, edges with 6 La, and corners with 6 Cu.", "The formation energy is relative to double hcp La, fcc Cu, fcc Rh and O₂ molecules.", "r²SCAN binds monovalent Cu in oxides too weakly against divalent Cu and the metal, by about 0.1 eV for each Cu atom in our test against measurement. So it makes Cu₂O unstable against CuO and Cu, though the real one is stable.", "The calculation leaves out spin–orbit coupling, which is strong on Rh, and can change or remove the moments, and with them the order and any gap.", "r²SCAN can choose the wrong magnetic order, or give one to a crystal that really has none."], "caution": "Some of these results are doubtful; see the notes after them.", "structure": {"cell": {"a": 5.648, "c": 13.151}, "sites": [["La", "6c", 0, 0, 0.2501], ["Cu", "3a", 0, 0, 0], ["Rh", "3b", 0, 0, 0.5], ["O", "18f", -0.0005, 0.4209, 0.2499]], "relaxed_in": "r²SCAN", "before_relaxation": {"source": "a calculated one from the Alexandria database", "space_group": "R-3", "cell": {"a": 5.727, "c": 13.212}, "sites": [["La", "6c", 0, 0, 0.2502], ["Cu", "3a", 0, 0, 0], ["Rh", "3b", 0, 0, 0.5], ["O", "18f", 0.0026, 0.4152, 0.25]]}}, "values": {"formation_energy_eV_per_atom": -2.318, "energy_above_hull_meV_per_atom": 11, "cohesive_energy_eV_per_atom": 5.74, "band_gap_eV": 0.16, "gap_is_direct": false, "least_direct_gap_eV": 0.33, "density_g_per_cm3": 7.41, "volume_Å3_per_atom": 12.11, "magnetic_order": "ferromagnetic", "kind_of_order_is_decided_in_this_method": true, "net_moment_μB_per_formula_unit": 2.0, "dimensions_of_bonding": 3, "is_polar": false, "nearest_neighbours_Å": {"Cu–O": 2.01, "Rh–O": 2.02, "La–O": 2.38}, "neighbours": {"La": "9 O (3 at 2.38 and 6 at 2.77 Å) [3 more O at 3.27 Å]", "Cu": "6 O at 2.01 Å [CuO₆ octahedron, angles 87 to 93°]", "Rh": "6 O at 2.02 Å [RhO₆ octahedron, angles 87 to 93°]", "O": "1 Cu at 2.01 Å, 1 Rh at 2.02 Å (Cu–O–Rh 154°) and 3 La (1 at 2.38 and 2 at 2.77 Å)"}, "shortest_distances_of_other_pairs_Å": {"La–Rh": 3.29, "La–Cu": 3.29, "La–La": 3.93, "Cu–Rh": 3.93}, "lowest_mixture_of_other_formulas": [{"formula": "LaCu2O4", "space_group": "C2/c", "share_of_atoms": 0.35, "formation_energy_eV_per_atom": -1.852, "structure_is_from": "the Materials Project"}, {"formula": "LaRhO3", "space_group": "Pnma", "share_of_atoms": 0.333, "formation_energy_eV_per_atom": -2.389, "structure_is_from": "the Materials Project"}, {"formula": "La5Rh2O12", "space_group": "C2/m", "share_of_atoms": 0.317, "formation_energy_eV_per_atom": -2.791, "structure_is_from": "Alexandria"}], "energy_above_that_mixture_meV_per_atom": 11}, "notes_on_the_results": {"notes": ["Another structure of this formula, one from the Materials Project in space group P2_1/c, lies 11 meV per atom below the crystal. That structure has a formation energy of −2.329 eV per atom and 12.2 Å³ per atom, and is listed with 20 atoms in its primitive cell. On its own mesh of k-points, that structure's gap is 0.1 eV in r²SCAN (a full calculation may find another magnetic order, and a gap that differs by about 1 eV).", "The band gap is indirect, from the zone-boundary point k = (0.5, 0, 0.5) to a point near k = (0.26, 0.12, 1.47). Both edges of the gap belong to the minority spin. The least direct gap within one spin lies at a point near k = (0.17, 0.3, 0.47). Here k is in the reciprocal axes of the conventional cell.", "Without a U, the gap in r²SCAN of a compound with moments on an open d shell can be several times too narrow."]}, "run_times": {"relaxation_and_ground_state": ["The learned potential PET-MAD, first guess at the structure, which DFT may not use (10 atoms): 11 s on 4 vCPUs (AMD EPYC).", "r²SCAN single point, 6 runs (10 atoms): from 7 s (162 k-points, light settings) to 18 s (7×7×7 k-mesh, spin-polarised) on 4 vCPUs (AMD EPYC), summing to 72 s.", "r²SCAN single point, 8 runs (spin-polarised): from 8 s (20 atoms, 81 k-points, light settings) to 31 s (40 atoms, 64 k-points, light settings) on 16 vCPUs (AMD EPYC), summing to 2.5 min.", "r²SCAN relaxation, 2 runs (spin-polarised): 10 s (10 atoms, 162 k-points, 5 steps) and 23 s (20 atoms, 80 k-points, 6 steps) on 16 vCPUs (AMD EPYC).", "r²SCAN single point (10 atoms, 162 k-points, spin-polarised, light settings): 27 s on 4 vCPUs (AMD EPYC).", "r²SCAN single point (40 atoms, 54 k-points, spin-polarised, light settings): 67 s on 16 vCPUs (AMD EPYC).", "r²SCAN single point with band energies, 3 runs (10 atoms, 7×7×7 k-mesh, spin-polarised): from 10 s (bands at 37 k-points) to 14 s (bands at 175 k-points) on 16 vCPUs (AMD EPYC), summing to 34 s.", "Together these used 83 vCPU-minutes."]}}